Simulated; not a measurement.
{"formula": "AgAuSb4", "space_group": "P2_1/c", "property": "electric field gradients and quadrupole couplings", "method": {"name": "r²SCAN+rVV10", "program": "dft", "known_error": "These runs use's own PAW data, which differ from the ground state's."}, "notes": ["The gradients are for atoms at rest. Vzz is the tensor's principal value of largest size. A coupling is the size of eQVzz/h, for the isotope's tabulated quadrupole moment Q (Stone, IAEA, INDC(NDS)-0833, 2021). A site's number counts its element's sites in the structure's order.", "Spin–orbit coupling is left out, which can move the gradients at and beside Au and Sb. In our tests it moved some heavy elements' by next to nothing, and Bi's in Bi₂Se₃ by over half."], "caution": "Some of these results are doubtful; see the notes after them.", "values": {"sites": {"Ag": {"Vzz_1e21_V_per_m2": 0.54, "asymmetry": 0.48}, "Au": {"Vzz_1e21_V_per_m2": -1.77, "asymmetry": 0.56, "Vzz_axis": "at 30° to its shortest bond (to Sb)", "isotope": "197Au", "quadrupole_coupling_size_MHz": 23.3, "highest_NQR_line_MHz": 12.3}, "Sb1": {"Vzz_1e21_V_per_m2": 3.76, "asymmetry": 0.55, "isotope": "121Sb", "quadrupole_coupling_size_MHz": 49.3, "highest_NQR_line_MHz": 14.1}, "Sb2": {"Vzz_1e21_V_per_m2": 4.05, "asymmetry": 0.95, "isotope": "121Sb", "quadrupole_coupling_size_MHz": 53.2, "highest_NQR_line_MHz": 14.2}}}, "structure": {"cell": {"a": 6.725, "b": 6.712, "c": 6.7, "beta": 90.48}, "sites": [["Ag", "2a", 0, 0, 0], ["Au", "2d", 0.5, 0, 0.5], ["Sb", "4e", 0.1248, 0.1231, 0.3787], ["Sb", "4e", 0.377, 0.6237, 0.3745]], "relaxed_in": "r²SCAN+rVV10", "starting_structure": "a calculated one from the Alexandria database"}, "ground_state": {"method": "r²SCAN+rVV10", "program": "dft", "energy_above_hull_meV_per_atom": 74, "magnetic_order": "none"}, "notes_on_the_results": {"notes": ["At Au, a coarser mesh of k-points changes the gradient by 13%.", "By Löwdin's projections in the DFT code, Au's d orbitals hold 9.52 electrons, and dxy + dx²−y² − (dxz + dyz)/2 − dz² is −0.02, with z along the axis of Vzz. These counts move charge from anions to cations, so they compare only between sites with like neighbours, and to about 0.03 electron. A positive imbalance makes Vzz more positive, but uneven p orbitals, which aren't counted, often outweigh it.", "The gradient at Au is less sure than the known error says. Those of linear gold(I) were 11 to 38% too small, and those of square-planar gold(III) up to 1.9 mm/s off, most of all where the measured one is near zero.", "At Ag, Sb1 and Sb2, a coarser mesh of k-points may change the gradient by up to a quarter, or by 0.04 × 10²¹ V/m² where it is small.", "Where the asymmetry is near 1, Vzz's sign and axis say little."]}, "run_times": {"this_property": ["r²SCAN+rVV10 single point with electric field gradients (12 atoms, 600 k-points): 49 s on 16 vCPUs (Intel Xeon).", "r²SCAN+rVV10 single point with electric field gradients on a coarser k-mesh as a check (12 atoms, 288 k-points): 80 s on 4 vCPUs (Intel Xeon).", "r²SCAN+rVV10 single point (12 atoms, 288 k-points): 39 s on 16 vCPUs (Intel Xeon).", "Together these used 29 vCPU-minutes."]}}